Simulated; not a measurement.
{"subject": "Segregation of P in place of Sc to the coincidence interface of Al3Sc(111) with Ta-terminated WC-type TaN(0001)", "series": ["Guests in place of Sc at the coincidence interface of Al3Sc(111) with Ta-terminated WC-type TaN(0001), in which the guest changes", "P in place of Sc at the interfaces of Al3Sc (L12), in which the other material or the faces that meet changes"], "method": "Plane-wave PAW r²SCAN, at a cutoff of 510 eV, with no spin–orbit coupling, zero-point energy or entropy. The periodic cell has 156 sites and one guest for every 0.87 nm² of the interface, 10.0 Å from its images. Its size is fixed, and its second interface, whose atoms are held, is 14.3 Å away across the Al3Sc. The learned potential PET-MAD proposed forms at the interface from 24 starts. r²SCAN relaxed 2 of those forms, mostly the likeliest to be lowest. The perfect crystal, in a cell of 108 sites, was searched likewise. Throughout, the perfect crystal included, the guest replaces one Sc atom. It may prefer another sort of site, which isn't compared here. A guest beside a vacancy wasn't tried, and a large one may lie lower there. Nor was it tried on the sites of the TaN or inside that, where it may lie lower. Relaxations ran to 0.015 eV/Å, looser than the program's default, on 4 k-points with a Gaussian smearing of 0.25 eV. Each energy is a single point on 27 k-points, at a smearing of 0.15 eV, with a search for lower electronic states, extrapolated to no smearing. In those the program solves a few k-points and interpolates to the rest, which isn't its default, and the search's trials take a coarser mesh. The other cells' meshes are about as dense. The other methods are such single points on r²SCAN's lowest structures, scaled to their own volume of Al3Sc: PBEsol (480 eV, lengths × 0.9961) and RPBE (480 eV, lengths × 1.0128). Neighbours are an element's atoms up to 1.25 times as far as its nearest. A Bader charge is left out where the program warned that the basins are ill-defined. A segregation energy is a form's energy less that of the guest's lowest form in the perfect crystal, so a negative one means that the interface binds it. Whether the guest would dissolve or precipitate isn't tested.", "known_errors": "In our tests on 6 cases at interfaces, twice the area moved the lowest segregation energy by 0.04 eV on average (8% of the mean size, and at most 0.11 eV), and the change in the work of separation by 0.07 eV on average (8% of the mean size, and at most 0.18 eV). Harder searches on other potentials found a form over 0.05 eV lower, in the bulk or at the interface, in none of 20 random cases, and on the faces in 4 of 20. None of those tests had a compound wire or SiO2. ", "lab_check": "Too few measurements could be compared to pass or fail our segregation energies at interfaces. Against the only one, a loosely measured enthalpy at Al's interface with Al₂O₃, r²SCAN bound the guest too weakly, by 57% of the measured size.", "clean_interface": {"method": "r²SCAN", "surface_cells_of_wire_and_partner": [1, 4], "angle_between_their_shortest_lattice_vectors_deg": 0.0, "wire_strain_percent": 0, "partner_principal_strains_percent": [-1.6, -1.6], "wire_thickness_A": 14.3, "partner_thickness_A": 11.1, "wire_atoms_in_a_full_layer": 12, "wire_atoms_added_at_the_interface": 0, "wires_outer_layers": [{"atoms": 12, "spacing_from_the_partners_first_layer_A": 2.37}], "pairs_across_the_interface": {"Al-N": {"shortest_A": 3.78}, "Al-Ta": {"shortest_A": 2.82, "within_3.49_A": {"pairs_per_nm2": 31.1, "mean_A": 2.85}}, "Sc-N": {"shortest_A": 4.02}, "Sc-Ta": {"shortest_A": 3.06, "within_4.08_A": {"pairs_per_nm2": 10.4, "mean_A": 3.06}}}, "work_of_separation_J_m2": 4.36, "work_of_parting_one_layer_within_the_wire_J_m2": 2.73, "found_by": "learned potentials' searches over translations and the number of the wire's formula units, with the lowest forms relaxed in r²SCAN. The orientation and termination were chosen, and the interface was kept sharp."}, "in_the_perfect_crystal": [{"form": "in place of Sc", "r²SCAN": {"site_without_the_guest": {"neighbours": "12 Al at a mean 2.89 Å", "Voronoi_volume_A3": 17.1}, "guest_off_that_site_A": 1.06, "guest_to_neighbours_A": {"Al": [2.38, 2.38, 2.38, 2.38], "Sc": [2.99]}, "guest_Voronoi_volume_A3": 16.3, "largest_move_of_the_host_A": 0.13, "guest_Bader_charge_e": -2.54}}], "at_the_interface": [{"form": "in place of Sc, 0.7 Å from the plane", "such_places_per_nm2": 3.46, "r²SCAN": {"site_without_the_guest": {"neighbours": "9 Al at a mean 2.88 Å and 3 Ta at a mean 3.06 Å", "Voronoi_volume_A3": 17.6}, "guest_off_that_site_A": 0.64, "guest_to_neighbours_A": {"Ta": [2.56, 2.56, 2.56], "Al": [2.87, 2.87, 2.87, 2.87, 2.87, 2.87, 3.22, 3.22, 3.23], "N": [3.39]}, "guest_Voronoi_volume_A3": 16.3, "largest_move_of_the_host_A": 0.15, "segregation_energy_eV": -1.29}}, {"form": "in place of Sc, 3.0 Å from the plane", "such_places_per_nm2": 3.46, "r²SCAN": {"site_without_the_guest": {"neighbours": "12 Al at a mean 2.92 Å", "Voronoi_volume_A3": 17.5}, "guest_off_that_site_A": 1.08, "guest_to_neighbours_A": {"Al": [2.4, 2.41, 2.41, 2.42], "Sc": [2.89]}, "guest_Voronoi_volume_A3": 16.7, "largest_move_of_the_host_A": 0.14, "guest_Bader_charge_e": -2.43, "segregation_energy_eV": -0.21}}], "lowest_form": {"segregation_energy_eV": {"r²SCAN": -1.29, "PBEsol": -1.34, "RPBE": -1.12}, "agreement": "The methods agree on the sign. In r²SCAN, PBEsol and RPBE the interface binds the guest. They span 0.22 eV, or 16% of the largest."}, "cohesion": {"method": "The cell is parted between its two materials by 13 Å of vacuum, with a dipole correction, and relaxed. The change in the work of separation is the guest's energy on the faces less that in its lowest form at the interface (Rice and Wang's measure), so a positive one strengthens it and a negative one embrittles it. This is ideal brittle parting, with no plasticity, and it matters only as far as the guest gathers there. r²SCAN relaxed 5 forms on the faces, all but one from the potential. The two materials stay joined at the cell's second interface.", "lab_check": "This sort missed its lab check, of the sign of a guest's effect on adhesion. With the guest in the lowest form that counted on either face, r²SCAN (in some cases r²SCAN+rVV10) had the right sign in 12 of 13 cases where it lowers a measured adhesion, and in 6 of 11 where it raises one (3 of 11 before we found values on oxides' faces unsound, and stopped counting them). With the guest kept on the wire's face those were 9 of 13 and 9 of 11. Most of the measurements are loose, and a bare face can be far more reactive than a real one.", "doubts": ["Some of these results are doubtful; see the notes after them."], "with_the_guest_on_the_face_of_the_wire": {"form": "0.8 Å beyond the outermost plane of the face of Al3Sc, with one Sc site left empty 3.7 Å away", "r²SCAN": {"site_without_the_guest": {"neighbours": "9 Al at a mean 2.88 Å"}, "guest_off_that_site_A": 3.7, "guest_to_neighbours_A": {"Al": [2.33, 2.37, 2.37], "Sc": [3.18, 3.25, 3.25]}, "largest_move_of_the_host_A": 0.65, "change_in_work_function_eV": -0.07, "segregation_energy_eV": -2.22}, "change_in_work_of_separation_eV_per_guest": {"r²SCAN": -0.94, "PBEsol": -0.36, "RPBE": -0.65}, "at_this_coverage": {"r²SCAN": {"J_m2": -0.17, "percent_of_the_clean_work": -4.0}}, "agreement": "The methods agree on the sign. In r²SCAN, PBEsol and RPBE it lowers the work of this parting, which isn't the easiest. They span 0.58 eV, or 62% of the largest."}, "with_the_guest_on_the_face_of_the_other_material": {"form": "1.8 Å beyond the outermost plane of the face of TaN, with one Sc site left empty on the other face", "r²SCAN": {"site_without_the_guest": {"neighbours": "9 Al at a mean 2.88 Å"}, "guest_to_neighbours_A": {"Ta": [2.49, 2.49, 2.49], "N": [3.27]}, "largest_move_of_the_host_A": 0.14, "guest_Bader_charge_e": -1.06, "change_in_work_function_eV": 0.09, "segregation_energy_eV": -2.92}, "change_in_work_of_separation_eV_per_guest": {"r²SCAN": -1.63, "PBEsol": -1.14, "RPBE": -1.39}, "at_this_coverage": {"r²SCAN": {"J_m2": -0.3, "percent_of_the_clean_work": -6.9}}, "agreement": "The methods agree on the sign. In r²SCAN, PBEsol and RPBE it lowers the work of separation of the interface. They span 0.49 eV, or 30% of the largest."}, "notes_on_the_results": {"doubts": ["In r²SCAN, on the faces, the cell without the guest is magnetic, which may be an artefact.", "The clean Al3Sc parts more easily within itself, so this isn't where the joint would break, and its own atoms may also gain by staying on the other face."]}}, "structure": {"about": "The lowest form at the interface, relaxed in r²SCAN, in Å, from the guest outwards. The interface is normal to z.", "cell": [[8.669, 5.005, 0.0], [-8.669, 5.005, 0.0], [-2.89, 1.668, 25.415]], "atoms": "P 0.00 0.00 0.00; Ta 1.45 0.83 1.93; Ta -1.45 0.83 1.93; Ta 0.00 -1.68 1.93; Al 1.44 2.44 -0.44; Al -1.44 2.44 -0.44; Al 2.83 0.02 -0.44; Al -2.83 0.02 -0.44; Al -1.40 -2.47 -0.44; Al 1.40 -2.47 -0.44; Al 0.00 1.62 -2.79; Al 1.40 -0.81 -2.79; Al -1.40 -0.81 -2.79; N 0.00 0.00 3.39; Ta 0.00 3.36 1.85; Ta 2.91 -1.68 1.85; Ta -2.91 -1.68 1.85; N 1.44 2.51 3.37; N -1.44 2.51 3.37; N 2.89 -0.01 3.37; N -2.89 -0.01 3.37; N 1.45 -2.50 3.37; N -1.45 -2.50 3.37; Sc 2.93 1.69 -2.90; Sc -2.93 1.69 -2.90; Sc 0.00 -3.38 -2.90; Ta 2.87 3.33 1.91; Ta 4.32 0.82 1.91; Ta -2.87 3.33 1.91; Ta -4.32 0.82 1.91; Ta -1.45 -4.15 1.91; Al 4.30 2.48 -0.41; Al 0.00 -4.96 -0.41; Al 4.37 -2.53 -0.41; Ta 1.44 0.83 4.82; Ta -1.45 0.83 4.82; Ta 0.00 -1.67 4.82; Al 2.87 -3.32 -2.92; Al 1.44 4.14 -2.92; Al -2.87 -3.32 -2.92; Al -4.31 -0.83 -2.92; Al 4.31 -0.83 -2.92; Al 1.44 0.83 -5.24; Al -1.45 0.83 -5.24; Al 0.00 -1.67 -5.24; Sc 5.78 0.00 -0.64; Sc -5.78 0.00 -0.64; Ta 0.00 3.34 4.80; Ta 2.89 -1.67 4.80; Ta -2.89 -1.67 4.80; N 4.33 2.50 3.36; N -4.33 2.50 3.36; N 0.00 5.01 3.36; Sc 0.00 3.33 -5.27; Sc 2.88 -1.67 -5.26; Sc -2.89 -1.67 -5.27; N 0.00 0.00 6.26; Ta 2.89 3.33 4.81; Ta 4.33 0.83 4.81; Ta -2.89 3.33 4.81; Ta -4.34 0.83 4.81; N 5.78 0.00 3.37; N -5.78 0.00 3.37; Al 4.33 0.83 -5.27; Al 2.89 3.33 -5.28; Al -4.33 0.83 -5.27; Al 1.44 -4.17 -5.27; N 1.44 2.50 6.26; N -1.44 2.50 6.26; N 2.89 -0.01 6.26; N -2.89 -0.01 6.26; N 1.45 -2.50 6.26; N -1.45 -2.50 6.26; Ta -7.22 0.85 1.91; Sc 0.00 0.00 -7.63; Al 7.23 -0.86 -2.92; Ta 1.44 0.83 7.71; Ta -1.45 0.83 7.71; Ta 0.00 -1.67 7.71; Al 5.78 -1.67 -5.27; N 0.00 5.00 6.26; N 4.34 2.50 6.26; N -4.34 2.50 6.26; Al 1.45 2.49 -7.63; Al -1.45 2.49 -7.63; Al 2.89 0.00 -7.63; Al -1.44 -2.51 -7.63; Al 1.44 -2.51 -7.63; Al -2.89 0.00 -7.63; Ta 0.00 3.33 7.72; Ta 2.89 -1.67 7.72; Ta -2.89 -1.67 7.72; N 5.78 0.00 6.26; N -5.78 0.00 6.26; Ta 7.22 0.83 4.81; Ta -7.22 0.83 4.81; Ta 2.89 3.33 7.71; Ta 4.33 0.83 7.71; Ta -2.89 3.33 7.71; Ta -4.34 0.83 7.71; Al 7.22 0.83 -5.27; Al 4.33 2.50 -7.63; Al 4.34 -2.51 -7.63; N 0.00 0.00 9.15; Sc 5.78 0.00 -7.65; Sc -5.78 0.00 -7.65; N 1.44 2.50 9.15; N -1.44 2.50 9.15; N 2.89 -0.01 9.15; N -2.89 -0.01 9.15; N 1.45 -2.50 9.15; N -1.45 -2.50 9.15; Al 0.00 1.64 -10.00; Al 1.42 -0.83 -10.00; Al -1.43 -0.83 -10.00; N 0.00 4.99 9.15; N -4.33 -2.50 9.15; N -4.34 2.50 9.15; Sc 2.89 1.66 -10.03; Sc -2.89 1.66 -10.03; Sc 0.00 -3.34 -10.03; Ta 7.22 0.83 7.71; Ta -7.23 0.83 7.71; Ta 1.45 0.83 10.61; Ta -1.45 0.83 10.61; Ta 0.00 -1.67 10.61; N 5.78 0.00 9.15; N -5.78 0.00 9.15; Al 4.35 -0.83 -10.00; Al -4.35 -0.83 -10.00; Al 2.89 -3.36 -10.00; Ta 0.00 3.33 10.66; Ta 2.89 -1.67 10.66; Ta -2.89 -1.67 10.66; Ta 2.89 3.33 10.61; Ta -2.89 3.33 10.61; Ta 4.33 0.83 10.61; Ta -4.33 0.83 10.61; Al 8.67 0.00 -7.63; Al 5.78 1.64 -10.00; Al 7.20 -0.83 -10.00; Al -7.21 -0.83 -10.00; Al 1.39 0.80 -12.48; Al -1.39 0.80 -12.48; Al 0.00 -1.61 -12.48; Sc 0.00 3.33 -12.29; Sc 2.89 -1.67 -12.29; Sc -2.89 -1.67 -12.29; Ta 7.22 0.83 10.61; Ta -7.23 0.83 10.61; Al 4.39 0.80 -12.48; Al -4.39 0.80 -12.48; Al 1.50 -4.21 -12.48; Al 5.78 -1.61 -12.48; Al -5.78 -1.61 -12.48; Al 7.17 0.80 -12.48"}, "run_times": ["relaxations with the learned potential PET-MAD, which propose the guest's sites, 3 runs (108 to 156 atoms): 86 to 163 s each on 16 vCPUs (AMD EPYC, Intel Xeon).", "r²SCAN relaxation, 14 runs (108 to 156 atoms): 79 to 1,624 s each on 8 vCPUs (AMD EPYC, AMD EPYC 9755, Intel Xeon).", "r²SCAN single point, with a search for lower electronic states, in the DFT code, 2 runs (108 atoms): 291 to 355 s each on 8 vCPUs (AMD EPYC, Intel Xeon).", "PBEsol stresses of the perfect crystal, for its lattice, in the DFT code (4 atoms): 5 s on 16 vCPUs (AMD EPYC).", "PBEsol single point, with a search for lower electronic states, in the DFT code, 2 runs (108 atoms): 114 to 137 s each on 8 vCPUs (AMD EPYC, Intel Xeon).", "RPBE stresses of the perfect crystal, for its lattice, in the DFT code (4 atoms): 5 s on 16 vCPUs (AMD EPYC).", "RPBE single point, with a search for lower electronic states, in the DFT code, 2 runs (108 atoms): 166 to 231 s each on 8 vCPUs (AMD EPYC, Intel Xeon).", "r²SCAN single point, with a search for lower electronic states, in the DFT code, 3 runs (156 atoms): 800 to 977 s each on 16 vCPUs (AMD EPYC, Intel Xeon).", "PBEsol single point, with a search for lower electronic states, in the DFT code, 2 runs (156 atoms): 385 to 716 s each on 16 vCPUs (AMD EPYC, Intel Xeon).", "RPBE single point, with a search for lower electronic states, in the DFT code, 2 runs (156 atoms): 567 to 1,176 s each on 16 vCPUs (AMD EPYC, Intel Xeon).", "r²SCAN single point, with a search for lower electronic states, in the DFT code (156 atoms): 251 s on one H200.", "r²SCAN single point, with a search for lower electronic states, in the DFT code, 2 runs (156 atoms): 127 to 282 s each on one H100.", "PBEsol single point, with a search for lower electronic states, in the DFT code, 2 runs (156 atoms): 41 to 42 s each on one H100.", "PBEsol single point, with a search for lower electronic states, in the DFT code (156 atoms): 45 s on one H200.", "RPBE single point, with a search for lower electronic states, in the DFT code, 2 runs (156 atoms): 42 to 46 s each on one H100.", "RPBE single point, with a search for lower electronic states, in the DFT code (156 atoms): 47 s on one H200."]}